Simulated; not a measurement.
{"formula": "Na4CrRh3S8", "space_group": "R-3m", "property": "orbital make-up of the electronic states", "method": {"name": "r²SCAN, with Löwdin's projections of the states", "program": "our DFT code", "known_error": "In our tests on 61 crystals, our DFT code and VASP agreed within 0.05 eV on a centre and 1 point on a share nine times in ten, but another choice of orbitals often changes a share by 10 to 60% of itself, and typically moves a centre by 0.1 eV, or by 0.3 for an early metal's d and 0.7 for a metal's p."}, "notes": ["Our DFT code projects the states on free atoms' orbitals, made orthogonal by Löwdin's method, and our own script averages over energy, so counts and shares are approximate.", "A shell's centre is the mean energy of the middle 80% of its filled states, over all its element's atoms, and its marks are the means around their 10% and 90% points. Its count includes its share of the bonds, so a formally empty shell has one too.", "Energies are from the valence-band top, and states are counted down to −12 eV, or −17 for Cr 3d and S 3p. A shell may have gaps between its marks, so its centre is a mean and needn't be a level. Weight in a distant band can pull a mark far out, and the centre too.", "The shares of the highest filled and the lowest empty state are means over any states that are degenerate with them. Those within 0.3 eV can differ, since a flatter band nearby can outweigh that state.", "The rest of the states lies in shells that aren't named, such as most elements' outer s, or in no orbital, as between the atoms. Most metals' empty p shells aren't projected on, so their neighbours' counts and shares take in part of that weight.", "The remaining notes are on the crystal's structure and ground state.", "r²SCAN can choose the wrong magnetic order, or give one to a crystal that really has none."], "caution": "The crystal's structure or ground state is in some doubt; see the notes after the results.", "structure": {"cell": {"a": 7.182, "c": 19.017}, "sites": [["Na", "3a", 0, 0, 0], ["Na", "9e", 0.5, 0, 0], ["Cr", "3b", 0, 0, 0.5], ["Rh", "9d", 0.5, 0, 0.5], ["S", "6c", 0, 0, 0.2296], ["S", "18h", 0.1655, 0.8345, 0.1013]], "relaxed_in": "r²SCAN", "starting_structure": "a calculated one from the Alexandria database"}, "values": {"filled_shells": {"Cr 3d": {"electrons_per_atom": 4.7, "centre_eV": -2.09, "lower_mark_eV": -5.3, "upper_mark_eV": -0.7}, "Rh 4d": {"electrons_per_atom": 7.8, "centre_eV": -2.31, "lower_mark_eV": -4.9, "upper_mark_eV": -0.4}, "S 3p": {"electrons_per_atom": 4.7, "centre_eV": -3.12, "lower_mark_eV": -5.1, "upper_mark_eV": -0.7}}, "shares_within_0.3_eV_of_the_valence_band_top_percent": {"Rh 4d": 49, "S 3p": 47, "Cr 3d": 2, "the rest": 2}, "shares_within_0.3_eV_of_the_conduction_band_bottom_percent": {"Rh 4d": 45, "S 3p": 30, "Cr 3d": 3, "the rest": 22}, "shares_of_the_highest_filled_state_percent": {"S 3p": 48, "Rh 4d": 45, "Cr 3d": 5, "the rest": 2}, "shares_of_the_lowest_empty_state_percent": {"Rh 4d": 46, "S 3p": 25, "Cr 3d": 5, "the rest": 23}}, "ground_state": {"method": "r²SCAN", "program": "our DFT code", "energy_above_hull_meV_per_atom": 15, "magnetic_order": "antiferromagnetic"}, "notes_on_the_results": {"notes": ["The remaining notes are on the crystal's structure and ground state.", "A non-collinear magnetic order, of which none was calculated, is likely to be lower.", "Without a U, the gap in r²SCAN of a compound with moments on an open d shell can be several times too narrow."]}, "run_times": {"this_property": ["Our DFT code, r²SCAN single point with density of states (32 atoms, 48 k-points, 405-point k-mesh for the density of states, spin-polarised): 2.2 min on 16 vCPUs (Intel Xeon)."]}}